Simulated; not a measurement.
{"formula": "Sr2Cu2ZnO2S2", "space_group": "I4/mmm", "property": "refractive index and optical absorption", "method": {"name": "r²SCAN by independent particles, moved to HSE06's gap, without excitons, local fields, phonons or spin–orbit coupling", "program": "dft", "known_error": "In our tests on 54 crystals with direct gaps over 1.2 eV, it missed the refractive index measured below the gap by 3% on average, while Abbe numbers were about a quarter too high, and absorption near the edge was often only half the measured."}, "notes": ["The onsets share the error of HSE06's gap. In our tests on 80 compounds of Cu or Ag, HSE06 missed the measured gap by 0.35 eV on average, and was usually too narrow.", "The remaining notes are on the crystal's structure and ground state.", "r²SCAN puts Cu's and Ag's filled d levels too high, so such a compound's gap is typically 0.6 to 1.1 eV too narrow, and can close."], "structure": {"cell": {"a": 3.99, "c": 17.774}, "sites": [["Sr", "4e", 0, 0, 0.4082], ["Cu", "4d", 0, 0.5, 0.25], ["Zn", "2a", 0, 0, 0], ["O", "4c", 0, 0.5, 0], ["S", "4e", 0, 0, 0.1737]], "relaxed_in": "r²SCAN", "starting_structure": "a calculated one from the Materials Project"}, "values": {"refractive_index_at_long_wavelengths": 2.35, "electronic_permittivity": 5.54, "refractive_index_at_589_nm": 2.48, "refractive_index_at_589_nm_by_polarisation": {"across c": 2.49, "along c": 2.47}, "birefringence_at_long_wavelengths": 0.012, "birefringence_at_589_nm": 0.019, "abbe_number": null, "onset_of_direct_absorption_at_1_per_μm_eV": 2.52, "onset_above_band_gap_eV": 0.23, "onset_of_direct_absorption_at_10_per_μm_eV": 3.82, "direct_absorption_at_589_nm_per_μm": 0, "efficiency_of_an_ideal_solar_cell_0.5_μm_thick_by_direct_absorption_percent": 10.4}, "measured": ["The measured optical gap is 2.7 eV, at an unstated temperature, on a film, taken here to be of the form with space group I4/mmm (quoted by Woods-Robinson et al., arXiv:1910.08153, 2019).", "A measured optical gap includes the effect of vibrations, which usually narrow it, by as much as 1 eV in the widest gaps. The exciton's binding lowers it too, and only some calculations include that. It can lie above a calculated one where the gap is indirect or forbidden, or where it is read from a Tauc plot, which depends on the kind of transition that is assumed."], "ground_state": {"method": "r²SCAN", "program": "dft", "energy_above_hull_meV_per_atom": 76, "magnetic_order": "none"}, "notes_on_the_results": {"notes": ["Every transition is moved up by 0.86 eV, which makes the least direct gap 2.42 eV, as in HSE06. The band gap in HSE06 is 2.29 eV, and without phonons nothing is absorbed between the two.", "The transition across r²SCAN's least direct gap, at Γ, is allowed: its Kane energy 2|p|²/m is 1.5 eV, as a mean over polarisations (2.2 across c and 0.00 along c). That is summed over the 2 transitions within about 0.03 eV of the lowest.", "Some polarisation reaches 1 per μm at 2.47 eV, and at 2.86 eV all of them do, a spread of 0.39 eV. By axis, it is first reached at 2.47 eV across c and 2.86 eV along c.", "Up to 9 eV, the mean ε₂, smoothed, has peaks of 5.2 at 5.0 eV, 7.3 at 6.4 eV and 8.6 at 8.1 eV.", "The mean index rises by 0.1321 from 656 to 486 nm, for an Abbe number of 11.2, which doesn't count, since the crystal absorbs at or near those wavelengths.", "Sunlight (AM1.5G) offers 9.1 mA/cm² above the band gap of 2.29 eV, of which a film 500 nm thick on a mirror, with no reflection at its front, absorbs 5.7. With only the radiative loss of a perfect absorber with that gap, a film's efficiency would be 10.4%."]}, "run_times": {"this_property": ["HSE06 single point with band energies (9 atoms, 147 k-points, bands at 1 k-point): 27 s on 16 vCPUs (AMD EPYC).", "r²SCAN single point with independent-particle optics, 2 runs (9 atoms, 147 k-points): 5 s (1 k-point for the optics, 24 empty bands) and 36 s (40 empty bands) on 4 vCPUs (AMD EPYC).", "Together these used 9.9 vCPU-minutes."]}}